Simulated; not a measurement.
{"formula": "ScAlCO", "space_group": "P6_3mc", "property": "point defect", "of": {"defect": "F on O's site"}, "method": {"name": "HSE06 supercell at one k-point, with the atoms held where r²SCAN left them after a search in PBEsol, and corrected for its size", "program": "VASP 6.6.1, with our DFT code for the band gap and the permittivities, and pydefect 0.10.1 for the correction"}, "notes": ["Charges from +1 to −1 were calculated, in a supercell of 72 atoms whose images lie 9.7 Å apart. There, at one mean-value k-point, away from Γ, VASP relaxed ten defect structures with PBEsol, and then, with r²SCAN, the best at each charge that the defect held. A relaxation stops, often at its first step in the second functional, once it is predicted to gain under 4 meV more in the first or 8 meV in the second, and that gain is counted. One that runs out of steps may have up to 50 meV left. The size correction (after Kumagai and Oba) uses a static permittivity of 13 to 22 by axis.", "Only the nearest neighbours are listed, so longer bonds may be left out.", "A shallow level's depth isn't the hybrid's own, since the model takes its mass and permittivity from the study in r²SCAN.", "The remaining notes are on the crystal's structure and ground state.", "The gap in r²SCAN is typically 20 to 30% too narrow, by our tests."], "caution": "Some of these results are doubtful; see the notes after them.", "values": {"host_band_gap_eV": 2.17, "stable_charges": [1, 0], "transition_levels": [{"charges": "+1/0", "above_valence_band_eV": 2.15, "below_conduction_band_eV": 0.02, "kind": "shallow donor"}]}, "structure": {"cell": {"a": 3.245, "c": 10.177}, "sites": [["Sc", "2b", "1/3", "2/3", 0], ["Al", "2a", 0, 0, 0.2167], ["C", "2b", "1/3", "2/3", 0.6381], ["O", "2a", 0, 0, 0.3932]], "relaxed_in": "r²SCAN", "starting_structure": "a calculated one from the Materials Project"}, "ground_state": {"method": "r²SCAN", "program": "our DFT code", "energy_above_hull_meV_per_atom": 0, "magnetic_order": "none"}, "notes_on_the_results": {"notes": ["VASP then ran HSE06 on two of the defect's structures and on the perfect cell, with the atoms held. Those are the states that were stable in r²SCAN or might become so, and the hybrid hasn't tested any other charge. The valence-band top is the perfect cell's highest level, moved by r²SCAN's step from its k-point to the true top, and the gap of 2.2 eV is HSE06's by our DFT code.", "As the Fermi level rises through the gap, the defect's charge goes from +1 to 0. (+1/0) is shallow: no deeper state of its electron was found, and a hydrogen-like model with a calculated band mass of 0.62 free-electron masses binds it by roughly 0.024 eV. No negative state was found to be stable in the gap.", "Counting from the valence-band top, the study from r²SCAN's energies, in the same gap, has (+1/0) shallow, about 0.024 eV from the conduction-band bottom by a hydrogen-like model.", "At a charge of +1, it has 1 Al at 1.83 Å and 3 Sc at 2.33 Å, where O had 1 Al at 1.80 Å and 3 Sc at 2.17 Å.", "At a charge of −1 the extra electrons spread widely from each of the search's usual starting structures that settled in PBEsol, whose conduction band lies too low. So four distorted starting structures were relaxed again at a k-point where that band lies 0.30 eV higher. None gave a settled structure with those electrons localised in the gap. A DX centre isn't ruled out."], "on_the_method": {"known_error": "Twenty donors' levels were 0.13 eV from measured ones on average, but the eight deeper than 0.1 eV were 0.3 off and the worst 1.2."}}, "run_times": {"this_property": ["Our DFT code, r²SCAN single point (8 atoms, 147 k-points): 4 s on 4 vCPUs (Intel Xeon 6975P-C).", "Our DFT code, HSE06 single point with band energies (8 atoms, 147 k-points, bands at 2 k-points): 23 s on 16 vCPUs (AMD EPYC).", "Our DFT code, r²SCAN single point with band energies (8 atoms, 243 k-points, bands at 4 k-points): 5 s on 4 vCPUs (AMD EPYC).", "Our DFT code, r²SCAN DFPT Γ-point phonons, permittivity and Born charges with their ground state (8 atoms, 243 k-points, 576-point k-mesh for the density and further k-points of its own for the field's response): 21 s on 16 vCPUs (AMD EPYC).", "pydefect, finite-size charge corrections, 10 runs: 2 to 3 s each on 4 vCPUs (AMD EPYC), summing to 27 s.", "Its runs, timed or not, include those on the perfect crystal, and the semilocal search for the defect's structures."]}}